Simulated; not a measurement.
{"formula": "ScAsSe", "space_group": "I4/mmm", "property": "band gap", "method": {"name": "HSE06, without phonons or spin–orbit coupling", "program": "dft", "known_error": "In our tests HSE06 closed several narrow gaps, of up to 0.3 eV, and an optical one of 0.75 eV. A zero can also be false where the real crystal has a lower symmetry."}, "notes": ["The calculation keeps the crystal's symmetry, so it could miss a gap that needs orbitals or charges to order, or atoms to pair."], "structure": {"cell": {"a": 3.752, "c": 16.796}, "sites": [["Sc", "4e", 0, 0, 0.1407], ["As", "4c", 0, 0.5, 0], ["Se", "4e", 0, 0, 0.3116]], "relaxed_in": "r²SCAN", "starting_structure": "a calculated one from the Alexandria database"}, "values": {"band_gap_eV": 0.0}, "ground_state": {"method": "r²SCAN", "program": "dft", "energy_above_hull_meV_per_atom": 90, "band_gap_eV": 0.0, "magnetic_order": "none"}, "notes_on_the_results": {"notes": ["The valence and conduction bands overlap, by at least 0.32 eV.", "The remaining notes are on the crystal's structure and ground state.", "Another structure of this formula, one built by analogy in space group P4/nmm, lies 26 meV per atom below the crystal."]}, "run_times": {"this_property": ["HSE06 single point with band energies (6 atoms, 147 k-points, bands at 10 k-points): 22 s on 16 vCPUs (AMD EPYC)."]}}